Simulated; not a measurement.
{"material": "Si₀.₀₉₃₇₅Ge₀.₉₀₆₂₅/Al₀.₆₈₇₅Ga₀.₃₁₂₅As₀.₉₃₇₅Sb₀.₀₆₂₅ on Ge(110)", "family": "junctions between semiconductors of different families", "design": {"substrate": "Ge", "face": "110", "first": "Si0.09375Ge0.90625", "second": "Al0.6875Ga0.3125As0.9375Sb0.0625"}, "junction": "Si₀.₀₉₃₇₅Ge₀.₉₀₆₂₅/Al₀.₆₈₇₅Ga₀.₃₁₂₅As₀.₉₃₇₅Sb₀.₀₆₂₅ on Ge(110)", "substrate": "Ge", "face": "110", "method": "VASP. Each layer is strained to the substrate's lattice and relaxed in r²SCAN+rVV10. Its band edges are HSE06's, plus the shift that spin–orbit coupling gives the valence edge in r²SCAN. A superlattice of the two, relaxed in r²SCAN, lines them up. An alloy's conduction edge is the centre of its lowest unfolded valley. Its valence edge comes from the centre of its cell's three top levels, split again by the standard three-band formula, with its parents' calculated splitting under this strain and the cell's own strength of spin–orbit coupling.", "check_against_measurements": {"summary": "Against 14 measured junctions between families, the barrier for holes missed by 0.38 eV on average and by up to 0.75. Ten have germanium or its tin alloy as one side, six of them from one laboratory, and all ten steps came out too large in size. Only two join a III–V to a II–VI, and both came out about 0.2 eV too small. The other two, with silicon and copper chloride, came out 0.6 eV too small, and silicon-rich layers were left out of these rules after that was seen. Ten were measured on (001), where the offset depends on the interface's make-up, and all were calculated on (110). Barriers for electrons missed by 0.34 on average, their changes were no better than predicting none, and the gaps weren't scored.", "properties": {"barrier for holes": {"bar": "missed, with values 0.38 eV off on average against a bar of 0.34, though its error in a change is 0.17 where predicting no change has 0.49", "least_change_taken_as_resolved": "0.65 eV"}}, "failed": {"barrier for electrons": "an error in a change of 0.34 eV, against a bar of 0.17 and 0.33 for predicting no change"}}, "limits": "The atoms are at rest and the interfaces abrupt. Each layer is taken as coherent and uniform, whether or not it could be grown so. This method's gaps are mostly too small, by up to about 0.3 eV in cubic III–V compounds, 0.5 in cubic II–VI ones and 0.9 in ZnO, so it can close a narrow gap that is really open. Real interfaces between families mix and dope each other, which is left out. Against the centre of the top levels in cells of 256 atoms, in r²SCAN without spin–orbit coupling, an alloy's valence edge was mostly within 0.04 eV, but up to 0.12 too low in alloys of very unlike anions, whose highest, partly localised level lay up to 0.18 above it. The small cell also mixes the valleys, so the conduction edge can lie 0.3 eV above the cell's lowest level, and is then uncertain by about 0.1.", "definition": "A barrier is the step in energy that a carrier meets in passing from the first layer into the second, as the mean of the superlattice's two interfaces. For electrons it is the second layer's conduction edge less the first's, and for holes the first layer's valence edge less the second's.", "barriers_eV": {"HSE06": {"electrons": 0.16, "holes": 0.874}, "HSE06 with spin–orbit coupling": {"electrons": 0.16, "holes": 0.848}}, "alignment_as_calculated": "of type I, with both carriers in the first layer, though its smaller barrier is near enough to zero for the method's error to change the type", "first_layer": {"material": "Si0.09375Ge0.90625", "cell": "one special quasirandom structure of 32 atoms", "unstrained_a_by_Vegards_law_A": 5.63, "mean_strain_in_plane_percent": 0.36, "strain_along_growth_axis_percent": -0.21, "mean_tensile_stress_in_plane_GPa": 0.7, "mean_bond_lengths_A": {"Ge–Ge": 2.449, "Si–Ge": 2.413, "Si–Si": 2.373}, "band_gap_eV": {"HSE06": 0.825, "HSE06 with spin–orbit coupling": 0.749}, "HSE06_valleys_above_conduction_edge_eV": {"L": [0.02, 0.0, 0.06, 0.07], "Δ": [0.18, 0.18, 0.19], "Γ": [0.26], "X": [0.32, 0.34, 0.31]}, "splitting_of_top_two_valence_bands_from_its_parents_under_this_strain_eV": 0.029, "small_cells_own_highest_level_above_the_valence_edge_eV": 0.006, "structure_before_relaxing": {"cell_A": [[7.99, 0.0, 0.0], [0.0, 11.3, 0.0], [0.0, 0.0, 7.945]], "symbols": ["Si", "Si", "Ge", "Ge", "Ge", "Ge", "Si", "Ge", "Ge", "Ge", "Ge", "Ge", "Ge", "Ge", "Ge", "Ge", "Ge", "Ge", "Ge", "Ge", "Ge", "Ge", "Ge", "Ge", "Ge", "Ge", "Ge", "Ge", "Ge", "Ge", "Ge", "Ge"], "positions_A": [[0.0, 0.0, 0.993], [0.0, 1.412, 2.979], [1.998, 2.825, 2.979], [1.998, 4.238, 0.993], [0.0, 0.0, 4.966], [0.0, 1.412, 6.952], [1.998, 2.825, 6.952], [1.998, 4.238, 4.966], [0.0, 5.65, 0.993], [0.0, 7.062, 2.979], [1.998, 8.475, 2.979], [1.998, 9.888, 0.993], [0.0, 5.65, 4.966], [0.0, 7.062, 6.952], [1.998, 8.475, 6.952], [1.998, 9.888, 4.966], [3.995, 0.0, 0.993], [3.995, 1.412, 2.979], [5.993, 2.825, 2.979], [5.993, 4.238, 0.993], [3.995, 0.0, 4.966], [3.995, 1.412, 6.952], [5.993, 2.825, 6.952], [5.993, 4.238, 4.966], [3.995, 5.65, 0.993], [3.995, 7.062, 2.979], [5.993, 8.475, 2.979], [5.993, 9.888, 0.993], [3.995, 5.65, 4.966], [3.995, 7.062, 6.952], [5.993, 8.475, 6.952], [5.993, 9.888, 4.966]]}, "structure_after_relaxing": {"cell_A": [[7.99, 0.0, 0.0], [0.0, 11.3, 0.0], [0.0, 0.0, 7.946]], "symbols": ["Si", "Si", "Ge", "Ge", "Ge", "Ge", "Si", "Ge", "Ge", "Ge", "Ge", "Ge", "Ge", "Ge", "Ge", "Ge", "Ge", "Ge", "Ge", "Ge", "Ge", "Ge", "Ge", "Ge", "Ge", "Ge", "Ge", "Ge", "Ge", "Ge", "Ge", "Ge"], "positions_A": [[0.004, 0.025, 1.015], [0.001, 1.393, 2.954], [1.967, 2.795, 2.975], [1.994, 4.211, 0.97], [0.004, 0.026, 4.944], [0.027, 1.415, 6.98], [1.993, 2.818, 6.956], [1.989, 4.205, 4.988], [0.005, 5.642, 0.989], [0.005, 7.058, 2.98], [1.993, 8.479, 2.976], [1.966, 9.918, 0.998], [0.005, 5.641, 4.97], [-0.0, 7.065, 6.952], [1.988, 8.486, 6.957], [1.992, 9.895, 4.962], [3.99, 0.004, 0.99], [3.995, 1.415, 2.979], [6.024, 2.794, 2.975], [5.997, 4.234, 0.996], [3.99, 0.004, 4.97], [3.968, 1.437, 6.953], [5.997, 2.817, 6.956], [6.002, 4.227, 4.962], [3.991, 5.636, 0.993], [3.991, 7.064, 2.975], [5.997, 8.479, 2.976], [6.023, 9.924, 0.994], [3.991, 5.635, 4.966], [3.995, 7.071, 6.957], [6.002, 8.486, 6.957], [5.997, 9.902, 4.967]]}}, "second_layer": {"material": "Al0.6875Ga0.3125As0.9375Sb0.0625", "cell": "one special quasirandom structure of 32 atoms", "unstrained_a_by_Vegards_law_A": 5.691, "mean_strain_in_plane_percent": -0.72, "strain_along_growth_axis_percent": 0.49, "mean_tensile_stress_in_plane_GPa": -1.2, "mean_bond_lengths_A": {"Al–As": 2.448, "Al–Sb": 2.586, "Ga–As": 2.451, "Ga–Sb": 2.575}, "band_gap_eV": {"HSE06": 1.86, "HSE06 with spin–orbit coupling": 1.757}, "HSE06_valleys_above_conduction_edge_eV": {"X": [0.06, 0.07, 0.0], "Δ": [0.16, 0.16, 0.09], "Γ": [0.38], "L": [0.51, 0.52, 0.42, 0.41]}, "splitting_of_top_two_valence_bands_from_its_parents_under_this_strain_eV": 0.058, "small_cells_own_highest_level_above_the_valence_edge_eV": -0.001, "structure_before_relaxing": {"cell_A": [[7.99, 0.0, 0.0], [0.0, 11.3, 0.0], [0.0, 0.0, 8.083]], "symbols": ["Al", "As", "Al", "As", "Ga", "Sb", "Al", "As", "Ga", "As", "Al", "As", "Al", "As", "Ga", "As", "Al", "As", "Al", "As", "Al", "As", "Al", "As", "Al", "As", "Ga", "As", "Al", "As", "Ga", "As"], "positions_A": [[0.0, 0.0, 1.01], [0.0, 1.412, 3.031], [1.998, 2.825, 3.031], [1.998, 4.238, 1.01], [0.0, 0.0, 5.052], [0.0, 1.412, 7.073], [1.998, 2.825, 7.073], [1.998, 4.238, 5.052], [0.0, 5.65, 1.01], [0.0, 7.062, 3.031], [1.998, 8.475, 3.031], [1.998, 9.888, 1.01], [0.0, 5.65, 5.052], [0.0, 7.062, 7.073], [1.998, 8.475, 7.073], [1.998, 9.888, 5.052], [3.995, 0.0, 1.01], [3.995, 1.412, 3.031], [5.993, 2.825, 3.031], [5.993, 4.238, 1.01], [3.995, 0.0, 5.052], [3.995, 1.412, 7.073], [5.993, 2.825, 7.073], [5.993, 4.238, 5.052], [3.995, 5.65, 1.01], [3.995, 7.062, 3.031], [5.993, 8.475, 3.031], [5.993, 9.888, 1.01], [3.995, 5.65, 5.052], [3.995, 7.062, 7.073], [5.993, 8.475, 7.073], [5.993, 9.888, 5.052]]}, "structure_after_relaxing": {"cell_A": [[7.99, 0.0, 0.0], [0.0, 11.3, 0.0], [0.0, 0.0, 8.088]], "symbols": ["Al", "As", "Al", "As", "Ga", "Sb", "Al", "As", "Ga", "As", "Al", "As", "Al", "As", "Ga", "As", "Al", "As", "Al", "As", "Al", "As", "Al", "As", "Al", "As", "Ga", "As", "Al", "As", "Ga", "As"], "positions_A": [[0.003, -0.088, 1.111], [0.001, 1.408, 3.032], [2.001, 2.828, 3.034], [2.013, 4.261, 1.03], [0.001, -0.074, 4.974], [-0.002, 1.404, 7.082], [2.093, 2.917, 7.074], [2.012, 4.263, 5.033], [-0.002, 5.664, 1.01], [0.0, 7.057, 3.035], [2.01, 8.455, 3.031], [2.021, 9.853, 1.027], [-0.003, 5.657, 5.053], [-0.0, 7.058, 7.074], [1.997, 8.477, 7.076], [2.017, 9.855, 5.037], [3.996, 0.003, 1.015], [3.995, 1.406, 3.031], [5.99, 2.827, 3.034], [5.976, 4.26, 1.03], [3.994, 0.006, 5.051], [3.995, 1.402, 7.078], [5.895, 2.916, 7.074], [5.977, 4.261, 5.034], [3.996, 5.686, 1.026], [3.992, 7.056, 3.035], [5.979, 8.452, 3.032], [5.974, 9.856, 1.027], [3.996, 5.682, 5.039], [3.996, 7.057, 7.075], [5.995, 8.478, 7.077], [5.976, 9.857, 5.038]]}}, "superlattice_before_relaxing": {"cell_A": [[7.99, 0.0, 0.0], [0.0, 11.3, 0.0], [0.0, 0.0, 32.067]], "symbols": ["Si", "Si", "Ge", "Ge", "Ge", "Ge", "Si", "Ge", "Ge", "Ge", "Ge", "Ge", "Ge", "Ge", "Ge", "Ge", "Ge", "Ge", "Ge", "Ge", "Ge", "Ge", "Ge", "Ge", "Ge", "Ge", "Ge", "Ge", "Ge", "Ge", "Ge", "Ge", "Si", "Si", "Ge", "Ge", "Ge", "Ge", "Si", "Ge", "Ge", "Ge", "Ge", "Ge", "Ge", "Ge", "Ge", "Ge", "Ge", "Ge", "Ge", "Ge", "Ge", "Ge", "Ge", "Ge", "Ge", "Ge", "Ge", "Ge", "Ge", "Ge", "Ge", "Ge", "Al", "As", "Al", "As", "Ga", "Sb", "Al", "As", "Ga", "As", "Al", "As", "Al", "As", "Ga", "As", "Al", "As", "Al", "As", "Al", "As", "Al", "As", "Al", "As", "Ga", "As", "Al", "As", "Ga", "As", "Al", "As", "Al", "As", "Ga", "Sb", "Al", "As", "Ga", "As", "Al", "As", "Al", "As", "Ga", "As", "Al", "As", "Al", "As", "Al", "As", "Al", "As", "Al", "As", "Ga", "As", "Al", "As", "Ga", "As"], "positions_A": [[0.004, 0.025, 1.015], [0.001, 1.393, 2.954], [1.967, 2.795, 2.975], [1.994, 4.211, 0.97], [0.004, 0.026, 4.944], [0.027, 1.415, 6.98], [1.993, 2.818, 6.956], [1.989, 4.205, 4.988], [0.005, 5.642, 0.989], [0.005, 7.058, 2.98], [1.993, 8.479, 2.976], [1.966, 9.918, 0.998], [0.005, 5.641, 4.97], [7.99, 7.065, 6.952], [1.988, 8.486, 6.957], [1.992, 9.895, 4.962], [3.99, 0.004, 0.99], [3.995, 1.415, 2.979], [6.024, 2.794, 2.975], [5.997, 4.234, 0.996], [3.99, 0.004, 4.97], [3.968, 1.437, 6.953], [5.997, 2.817, 6.956], [6.002, 4.227, 4.962], [3.991, 5.636, 0.993], [3.991, 7.064, 2.975], [5.997, 8.479, 2.976], [6.023, 9.924, 0.994], [3.991, 5.635, 4.966], [3.995, 7.071, 6.957], [6.002, 8.486, 6.957], [5.997, 9.902, 4.967], [0.004, 0.025, 8.961], [0.001, 1.393, 10.9], [1.967, 2.795, 10.92], [1.994, 4.211, 8.916], [0.004, 0.026, 12.889], [0.027, 1.415, 14.925], [1.993, 2.818, 14.902], [1.989, 4.205, 12.934], [0.005, 5.642, 8.934], [0.005, 7.058, 10.925], [1.993, 8.479, 10.921], [1.966, 9.918, 8.944], [0.005, 5.641, 12.916], [7.99, 7.065, 14.898], [1.988, 8.486, 14.903], [1.992, 9.895, 12.908], [3.99, 0.004, 8.935], [3.995, 1.415, 10.925], [6.024, 2.794, 10.92], [5.997, 4.234, 8.942], [3.99, 0.004, 12.915], [3.968, 1.437, 14.899], [5.997, 2.817, 14.902], [6.002, 4.227, 12.907], [3.991, 5.636, 8.939], [3.991, 7.064, 10.921], [5.997, 8.479, 10.921], [6.023, 9.924, 8.939], [3.991, 5.635, 12.911], [3.995, 7.071, 14.902], [6.002, 8.486, 14.903], [5.997, 9.902, 12.912], [0.003, 11.212, 17.002], [0.001, 1.408, 18.924], [2.001, 2.828, 18.925], [2.013, 4.261, 16.922], [0.001, 11.226, 20.865], [7.989, 1.404, 22.973], [2.093, 2.917, 22.965], [2.012, 4.263, 20.925], [7.988, 5.664, 16.901], [0.0, 7.057, 18.926], [2.01, 8.455, 18.922], [2.021, 9.853, 16.918], [7.988, 5.657, 20.944], [7.99, 7.058, 22.965], [1.997, 8.477, 22.967], [2.017, 9.855, 20.928], [3.996, 0.003, 16.906], [3.995, 1.406, 18.923], [5.99, 2.827, 18.925], [5.976, 4.26, 16.921], [3.994, 0.006, 20.942], [3.995, 1.402, 22.969], [5.895, 2.916, 22.966], [5.977, 4.261, 20.925], [3.996, 5.686, 16.917], [3.992, 7.056, 18.926], [5.979, 8.452, 18.924], [5.974, 9.856, 16.919], [3.996, 5.682, 20.93], [3.996, 7.057, 22.966], [5.995, 8.478, 22.968], [5.976, 9.857, 20.929], [0.003, 11.212, 25.09], [0.001, 1.408, 27.012], [2.001, 2.828, 27.013], [2.013, 4.261, 25.01], [0.001, 11.226, 28.953], [7.989, 1.404, 31.061], [2.093, 2.917, 31.053], [2.012, 4.263, 29.012], [7.988, 5.664, 24.989], [0.0, 7.057, 27.014], [2.01, 8.455, 27.01], [2.021, 9.853, 25.006], [7.988, 5.657, 29.032], [7.99, 7.058, 31.053], [1.997, 8.477, 31.055], [2.017, 9.855, 29.016], [3.996, 0.003, 24.994], [3.995, 1.406, 27.011], [5.99, 2.827, 27.013], [5.976, 4.26, 25.009], [3.994, 0.006, 29.03], [3.995, 1.402, 31.057], [5.895, 2.916, 31.054], [5.977, 4.261, 29.013], [3.996, 5.686, 25.005], [3.992, 7.056, 27.014], [5.979, 8.452, 27.012], [5.974, 9.856, 25.007], [3.996, 5.682, 29.018], [3.996, 7.057, 31.054], [5.995, 8.478, 31.056], [5.976, 9.857, 29.017]]}, "superlattice_after_relaxing": {"cell_A": [[7.99, 0.0, 0.0], [0.0, 11.3, 0.0], [0.0, 0.0, 32.067]], "symbols": ["Si", "Si", "Ge", "Ge", "Ge", "Ge", "Si", "Ge", "Ge", "Ge", "Ge", "Ge", "Ge", "Ge", "Ge", "Ge", "Ge", "Ge", "Ge", "Ge", "Ge", "Ge", "Ge", "Ge", "Ge", "Ge", "Ge", "Ge", "Ge", "Ge", "Ge", "Ge", "Si", "Si", "Ge", "Ge", "Ge", "Ge", "Si", "Ge", "Ge", "Ge", "Ge", "Ge", "Ge", "Ge", "Ge", "Ge", "Ge", "Ge", "Ge", "Ge", "Ge", "Ge", "Ge", "Ge", "Ge", "Ge", "Ge", "Ge", "Ge", "Ge", "Ge", "Ge", "Al", "As", "Al", "As", "Ga", "Sb", "Al", "As", "Ga", "As", "Al", "As", "Al", "As", "Ga", "As", "Al", "As", "Al", "As", "Al", "As", "Al", "As", "Al", "As", "Ga", "As", "Al", "As", "Ga", "As", "Al", "As", "Al", "As", "Ga", "Sb", "Al", "As", "Ga", "As", "Al", "As", "Al", "As", "Ga", "As", "Al", "As", "Al", "As", "Al", "As", "Al", "As", "Al", "As", "Ga", "As", "Al", "As", "Ga", "As"], "positions_A": [[-0.001, -0.019, 1.156], [0.0, 1.476, 2.982], [1.964, 2.888, 2.974], [2.016, 4.291, 0.963], [0.005, 0.122, 4.971], [0.029, 1.5, 7.001], [1.991, 2.899, 6.98], [1.986, 4.271, 5.005], [-0.001, 5.679, 1.002], [0.002, 7.147, 2.967], [2.0, 8.56, 2.998], [1.969, 9.922, 0.977], [0.006, 5.715, 4.958], [7.99, 7.144, 6.946], [1.989, 8.567, 6.97], [1.988, 9.983, 4.977], [3.995, 0.017, 1.013], [3.994, 1.508, 2.957], [6.026, 2.887, 2.96], [5.973, 4.292, 0.952], [3.989, 0.091, 4.958], [3.967, 1.521, 6.953], [5.999, 2.899, 6.973], [6.005, 4.295, 4.967], [3.995, 5.715, 1.057], [3.992, 7.161, 3.012], [5.99, 8.56, 3.009], [6.02, 9.919, 0.981], [3.99, 5.696, 4.973], [3.995, 7.148, 6.956], [6.0, 8.568, 6.972], [6.001, 9.994, 4.987], [0.004, 0.106, 8.967], [0.001, 1.473, 10.893], [1.965, 2.874, 10.945], [1.994, 4.293, 8.938], [0.005, 0.122, 12.876], [0.037, 1.466, 14.918], [1.996, 2.859, 14.89], [1.992, 4.294, 12.958], [0.005, 5.726, 8.938], [0.004, 7.14, 10.934], [1.993, 8.562, 10.945], [1.965, 9.999, 8.961], [0.006, 5.729, 12.929], [7.989, 7.092, 14.952], [2.0, 8.496, 14.877], [1.991, 9.988, 12.932], [3.991, 0.086, 8.938], [3.994, 1.493, 10.932], [6.025, 2.874, 10.943], [5.995, 4.317, 8.961], [3.99, 0.099, 12.936], [3.958, 1.468, 14.964], [5.994, 2.842, 14.879], [5.997, 4.321, 12.929], [3.99, 5.721, 8.943], [3.991, 7.149, 10.922], [5.996, 8.563, 10.946], [6.025, 10.006, 8.959], [3.988, 5.727, 12.908], [3.996, 7.079, 14.943], [5.989, 8.499, 14.878], [5.999, 9.997, 12.937], [0.007, 11.27, 16.873], [-0.0, 1.322, 18.908], [1.997, 2.733, 18.925], [1.99, 4.157, 16.902], [0.001, 11.138, 20.847], [7.989, 1.323, 22.957], [2.094, 2.837, 22.94], [2.015, 4.194, 20.904], [7.988, 5.623, 16.893], [0.004, 6.971, 18.947], [2.001, 8.375, 18.917], [1.996, 9.837, 16.943], [7.988, 5.58, 20.957], [7.991, 6.978, 22.969], [1.996, 8.397, 22.959], [2.021, 9.772, 20.921], [3.988, -0.029, 16.922], [3.996, 1.329, 18.964], [5.995, 2.737, 18.94], [6.0, 4.178, 16.944], [3.996, -0.079, 20.96], [3.996, 1.325, 22.971], [5.896, 2.836, 22.949], [5.975, 4.192, 20.919], [3.996, 5.59, 16.899], [3.991, 6.974, 18.911], [5.99, 8.376, 18.905], [5.993, 9.852, 16.933], [3.997, 5.616, 20.929], [3.996, 6.979, 22.969], [5.996, 8.396, 22.957], [5.974, 9.772, 20.918], [0.004, 11.139, 25.087], [0.001, 1.331, 27.021], [2.002, 2.749, 26.981], [2.015, 4.178, 24.982], [0.001, 11.132, 28.96], [7.989, 1.349, 31.072], [2.106, 2.874, 31.031], [2.011, 4.183, 28.971], [7.99, 5.579, 24.981], [0.002, 6.977, 26.999], [2.009, 8.373, 26.983], [2.021, 9.779, 24.99], [7.988, 5.574, 29.012], [7.991, 7.02, 31.006], [1.986, 8.472, 31.075], [2.018, 9.768, 28.98], [3.996, -0.076, 24.987], [3.996, 1.332, 26.996], [5.99, 2.748, 26.982], [5.977, 4.179, 24.986], [3.995, -0.094, 28.992], [3.995, 1.341, 30.994], [5.884, 2.874, 31.025], [5.979, 4.182, 28.969], [3.996, 5.602, 25.002], [3.992, 6.975, 27.011], [5.981, 8.372, 26.981], [5.976, 9.783, 24.986], [3.996, 5.603, 29.022], [3.995, 7.039, 31.041], [6.005, 8.471, 31.074], [5.975, 9.77, 28.982]]}, "run_times": ["r²SCAN+rVV10 relaxation of a strained layer in VASP, 2 runs (32 atoms): 1,144 to 2,085 s each on 16 vCPUs (AMD EPYC).", "r²SCAN and HSE06 levels of a strained layer in VASP, 2 runs (32 atoms): 1,021 to 5,006 s each on 16 vCPUs (AMD EPYC).", "r²SCAN levels of a strained layer, without and with spin–orbit coupling, in VASP, 2 runs (32 atoms): 348 to 1,039 s each on 16 vCPUs (AMD EPYC).", "r²SCAN relaxation of the superlattice in VASP (128 atoms): 1,582 s on 60 vCPUs (AMD EPYC)."]}